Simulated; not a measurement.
{"title": "Later ligand exchange, on amorphous Ta₂O₅ with 4.7 OH per nm²: first Ta(NtBu)(NEt₂)₃ binds at O–H and loses NEt₂ as HNEt₂; and in this step the grafted group loses NEt₂ as HNEt₂ to another O–H", "sort": "later ligand exchange", "process": "Steps of this sort occur in a precursor's half-cycle of atomic layer deposition. These molecules and this surface are one of many combinations that were calculated for comparison, and need not be a working process.", "equation": "O–H* + O–Ta(NtBu)(NEt₂)₂* → (O)₂Ta(NtBu)(NEt₂)* + HNEt₂", "notation": "A star marks what is bound to the surface. The atoms before a grafted atom count the surface's hydrogens that its ligands have taken, and it may be bonded to more. NtBu is tert-butylimido and NEt₂ is diethylamido.", "surface": "amorphous Ta₂O₅ with 4.7 OH per nm², carrying the product of O–H* + Ta(NtBu)(NEt₂)₃ → O–Ta(NtBu)(NEt₂)₂* + HNEt₂. Its Ta atom is bonded to one O of the face's own", "molecules": ["Ta(NtBu)(NEt₂)₃, (tert-butylimido)tris(diethylamido)tantalum (TBTDET)", "HNEt₂, diethylamine"], "series": [{"series": "on several surfaces: first Ta(NtBu)(NEt₂)₃ binds at X–H and loses NEt₂ as HNEt₂; and in this step the grafted group loses NEt₂ as HNEt₂ to another X–H", "what_changes": "the surface", "here": "amorphous Ta₂O₅ with 4.7 OH per nm²"}, {"series": "on amorphous Ta₂O₅ with 4.7 OH per nm²: Ta(NtBu)(NEt₂)₃ loses one NEt₂ after another, the first as it arrives from the gas", "what_changes": "the number of ligands already lost", "here": 1}], "method": {"slab": "The slab was cut from a glass that the learned potential PET-MAD-S 1.6 quenched from the melt, and that r²SCAN+rVV10 relaxed to zero stress. Its lower part is held, and carries three split water molecules. That potential placed the water, and annealed the slab, and r²SCAN+rVV10 then chose among several forms. This is one patch of 1.3 nm² of one glass, whose sites differ from each other and from other patches'. For this record DFT relaxed all but the 49 held atoms of the slab's 146 (Ta₂₅C₁₂H₄₀N₃O₆₆), in a periodic cell of 11.13 by 11.42 Å at 92° (1.27 nm²) that is 30 Å high.", "dft": "Plane-wave PAW DFT in our DFT code, with a cutoff of 540 eV (around which the plane waves fade out), the Γ point alone, Gaussian smearing of 0.01 eV and a dipole correction. Each gas is one molecule in a box, at the same cutoff. Structures were converged on r²SCAN+rVV10's own forces, to 0.03 eV/Å unless a doubt says otherwise, by our optimiser, in which a learned potential only chooses the next point. Each energy is then a single point with a search for lower electronic states, magnetic ones included. The values in HSE06-D3(BJ), rev-vdW-DF2, RPBE and ωB97M-V are such single points on r²SCAN+rVV10's structures, and not those methods' own minima or saddles. RPBE has no dispersion term, so can put a state that dispersion binds, as it does a large adsorbed molecule, far too high.", "search": "Paths were searched with the potential PET-MAD (PET-MAD-S 1.6, learned from r²SCAN without spin), with D3(BJ) added. From 4 choices of reacting atoms it relaxed 288 poses with the bonds half made, tried to climb from 33 of them to saddles, and drove the bonds from 20 other starts, and found 35 paths, repeats included. The choices were of these sorts: at an OH bonded to one Ta, with that group's own hydrogen; at an O atom bonded to two Ta, with the proton of a neighbour, an OH bonded to one Ta. A second learned potential made 190 further searches for saddles. 8 of the lowest paths were then tried in DFT. The record gives one that runs downhill from the gas if there is one, and otherwise the lowest, preferring those without side reactions. Each saddle has a negative curvature in DFT, and was followed down on both sides. A lower path, or another reaction altogether, may exist.", "zero_point_terms": "They are harmonic, from the vibrations of 17 atoms at and around the reacting bonds, with all the others held. Each is for r²SCAN+rVV10's own states, and needn't suit a method whose value is between others. None is given for a value whose free molecule isn't wholly among those atoms.", "warnings": "The optimiser's points go through the program's interface for dynamics, which can warn of a trajectory's energy whenever the search jumps to an unrelated structure. A real change of electronic state at a given structure shows against its single point, and is then listed as a doubt."}, "known_errors": ["This sort of step missed our check against measurements. Against 4 measured apparent activation energies, of silanes with silica's OH and of water with Al–CH₃, with zero-point terms added, r²SCAN+rVV10 was off by 0.27 eV on average (31% of their mean size), and too low in 2. On the same structures the error was 0.26 eV (30%) in HSE06-D3(BJ), 0.28 eV (33%) in rev-vdW-DF2, 0.48 eV (56%) in RPBE. Of 5 differences over 0.3 eV between those cases, r²SCAN+rVV10 had the right sign in 3, and was off by 0.45 eV (55%) on average. One reference was measured in supercritical CO₂, and one is our slope through two measured rates. No barrier of a metal precursor, or on a nitride, was checked. As a rough test of energies, one molecule's ligand exchanges in r²SCAN+rVV10 released this share of a whole cycle's measured heat, which includes the film's condensation: 72% for Al₂O₃.", "In 97 random steps of this kind, searched with one potential, a second search with twice the tries found a path more than 0.1 eV lower, or one with no barrier, in 16, where barriers averaged 0.9 eV. Three slower ones hadn't ended, and neither search can find a mechanism that wasn't among its routes.", "On our structures, mostly of non-metals, VASP's single points repeated 133 of r²SCAN+rVV10's barriers to 0.008 eV on average (1% of their mean size), and 159 reaction energies to 0.012 eV (1%). A finer k-mesh moved such values by under 0.01 eV on average (under 1%), and by 0.17 eV at most.", "Energies are electronic ones, extrapolated to no smearing, with no zero-point, thermal or entropy terms and no spin–orbit coupling. They hold for this slab and coverage, and the slab's size wasn't varied for this case."], "doubts": ["Some of these results are doubtful; see the notes after them."], "reacting_bonds": {"site_and_mechanism": "at an OH bonded to one Ta, with that group's own hydrogen", "bonds_to_form": ["H98–N134", "Ta102–O97"], "bonds_to_break": ["O97–H98"], "bonds_free_to_break_or_stay": ["Ta102–N134"]}, "outcome": "Two saddles were found on the path. The path's largest rise is from the path's end to the products apart.", "values": [{"quantity": "barrier", "definition": "The energy of saddle 1 less that of the surface before the step. It's the path's largest rise from a minimum to a later saddle. The path itself starts 0.26 eV above the latter, and no barrier between those two was calculated.", "eV": {"r²SCAN+rVV10": 0.52, "HSE06-D3(BJ)": 0.58, "rev-vdW-DF2": 0.44, "RPBE": 0.53, "ωB97M-V": 0.68}, "agreement": "The slab's 4 methods with dispersion span 0.24 eV, or 46% of r²SCAN+rVV10's value.", "zero_point_term_to_add_eV": {"r²SCAN+rVV10": -0.09}}, {"quantity": "reverse barrier", "definition": "The energy of saddle 1 less that of the path's end. It's the largest such rise on the way back from the path's end.", "eV": {"r²SCAN+rVV10": 0.83, "HSE06-D3(BJ)": 0.79, "rev-vdW-DF2": 0.78, "RPBE": 0.18, "ωB97M-V": 1.03}, "agreement": "The slab's 4 methods with dispersion span 0.25 eV, or 30% of r²SCAN+rVV10's value.", "zero_point_term_to_add_eV": {"r²SCAN+rVV10": -0.18}}, {"quantity": "largest rise", "definition": "Each method's own largest rise from one state to a later one, between the reactants and the products, among the states that it calculated. In r²SCAN+rVV10 it's from the path's end to the products apart.", "eV": {"r²SCAN+rVV10": 0.64, "HSE06-D3(BJ)": 0.58, "rev-vdW-DF2": 0.48, "RPBE": 0.53, "ωB97M-V": 0.73}, "agreement": "The slab's 4 methods with dispersion span 0.25 eV, or 39% of r²SCAN+rVV10's value."}, {"quantity": "reaction energy", "definition": "The energy of the products apart less that of the surface before the step. It's negative where the step releases energy. The surface after was relaxed from this path's end, and may not be in its lowest form.", "eV": {"r²SCAN+rVV10": 0.33, "HSE06-D3(BJ)": 0.35, "rev-vdW-DF2": 0.14, "RPBE": -0.77, "ωB97M-V": 0.39}, "agreement": "The slab's 4 methods with dispersion agree on the sign, and span 0.25 eV, or 76% of r²SCAN+rVV10's value. RPBE, without dispersion, has the opposite sign to r²SCAN+rVV10."}, {"quantity": "reaction energy before anything leaves", "definition": "The energy of the path's end less that of the surface before the step.", "eV": {"r²SCAN+rVV10": -0.3, "HSE06-D3(BJ)": -0.21, "rev-vdW-DF2": -0.34, "RPBE": 0.35, "ωB97M-V": -0.34}, "agreement": "The slab's 4 methods with dispersion agree on the sign, and span 0.13 eV, or 43% of r²SCAN+rVV10's value. RPBE, without dispersion, has the opposite sign to r²SCAN+rVV10.", "zero_point_term_to_add_eV": {"r²SCAN+rVV10": 0.09}}, {"quantity": "desorption energy of what leaves", "definition": "The energy of the products apart less that of the path's end. It includes the surface's relaxation afterwards, and no barrier to it was searched for.", "eV": {"r²SCAN+rVV10": 0.64, "HSE06-D3(BJ)": 0.56, "rev-vdW-DF2": 0.48, "RPBE": -1.12, "ωB97M-V": 0.73}, "agreement": "The slab's 4 methods with dispersion agree on the sign, and span 0.25 eV, or 39% of r²SCAN+rVV10's value. RPBE, without dispersion, has the opposite sign to r²SCAN+rVV10."}], "rate_constants": {"about": "log₁₀ of rates in s⁻¹ over one saddle at one site, by harmonic transition-state theory. Each takes its method's energies, and r²SCAN+rVV10's quantum vibrations of the atoms that the zero-point terms cover, with those under 50 cm⁻¹ raised to that. The spread is that of the methods with dispersion. It isn't the whole error, since tunnelling, other paths, anharmonic motion and the other atoms' entropy are left out. None is given where a barrier is too low for the theory, or from a molecule that the method binds by under 3kT. They haven't been checked against measurements, and aren't rates of growth or etching.", "tables": [{"of": "From the surface before the step over saddle 1. Another stretch of the step rises by more than this barrier, so the whole step can be slower.", "rates": [{"celsius": 100, "log10_per_second": {"r²SCAN+rVV10": 6.8, "HSE06-D3(BJ)": 6.0, "rev-vdW-DF2": 7.9, "RPBE": 6.7, "ωB97M-V": 4.6}, "spread_in_decades": 3.3}, {"celsius": 200, "log10_per_second": {"r²SCAN+rVV10": 8.0, "HSE06-D3(BJ)": 7.4, "rev-vdW-DF2": 8.9, "RPBE": 7.9, "ωB97M-V": 6.3}, "spread_in_decades": 2.6}, {"celsius": 300, "log10_per_second": {"r²SCAN+rVV10": 8.8, "HSE06-D3(BJ)": 8.3, "rev-vdW-DF2": 9.6, "RPBE": 8.7, "ωB97M-V": 7.4}, "spread_in_decades": 2.2}, {"celsius": 400, "log10_per_second": {"r²SCAN+rVV10": 9.4, "HSE06-D3(BJ)": 8.9, "rev-vdW-DF2": 10.0, "RPBE": 9.3, "ωB97M-V": 8.2}, "spread_in_decades": 1.8}]}, {"of": "Backwards from the path's end over saddle 1. The molecule can desorb instead, so this doesn't rank gases by how readily they react.", "rates": [{"celsius": 100, "log10_per_second": {"r²SCAN+rVV10": 4.1, "HSE06-D3(BJ)": 4.6, "rev-vdW-DF2": 4.8, "RPBE": null, "ωB97M-V": 1.4}, "spread_in_decades": 3.4}, {"celsius": 200, "log10_per_second": {"r²SCAN+rVV10": 6.0, "HSE06-D3(BJ)": 6.4, "rev-vdW-DF2": 6.5, "RPBE": null, "ωB97M-V": 3.9}, "spread_in_decades": 2.6}, {"celsius": 300, "log10_per_second": {"r²SCAN+rVV10": 7.3, "HSE06-D3(BJ)": 7.6, "rev-vdW-DF2": 7.7, "RPBE": null, "ωB97M-V": 5.5}, "spread_in_decades": 2.2}, {"celsius": 400, "log10_per_second": {"r²SCAN+rVV10": 8.2, "HSE06-D3(BJ)": 8.4, "rev-vdW-DF2": 8.5, "RPBE": null, "ωB97M-V": 6.7}, "spread_in_decades": 1.8}]}]}, "notes": ["Where two minima follow each other on the path, the saddle between them wasn't located. They can differ in conformation or in bonding.", "A separate search over sites and conformers found no product of this equation alone that lies more than 0.05 eV below this path's."], "states": {"about": "All of these are r²SCAN+rVV10's, unless a key names another method. An atom's number is its place in the cell, and a bonded neighbour is any atom within about 1.3 times the sum of the covalent radii, which at a saddle can be a mere contact. Energies count from the surface before the step, with any arriving gas far away. An imaginary wavenumber is from DFT's curvature along a direction that the optimiser's model gave, so its size is a lower limit. Stiff vibrations are the harmonic ones above 1300 cm⁻¹, of the atoms around the reacting bonds alone. A slab's gap and edges are those of the whole thin slab at its k-points, surface states and underside included, so they aren't the material's own. Where a molecule has no bound empty level, its LUMO is a state of its box. The dipole is the whole cell's, and is positive where its positive end is on top.", "in_order": [{"state": "the surface before the step", "is": "a minimum", "energy_eV": 0.0, "lengths_Å": {"H98–N134": 5.39, "Ta102–O97": 4.5, "O97–H98": 0.97, "Ta102–N134": 2.0}, "bonded_neighbours_Å": {"O97": "H98 0.97, Ta76 1.97", "H98": "O97 0.97", "Ta102": "N107 1.79, N119 1.95, N134 2.00, O82 1.97, C120 2.79", "N134": "C133 1.46, C135 1.46, Ta102 2.00"}, "bader_charges_e": {"O97": -1.22, "H98": 0.59, "Ta102": 2.54, "N134": -1.25}, "gap_eV": {"r²SCAN+rVV10": 2.62, "HSE06-D3(BJ)": 3.52}, "band_edges_from_the_vacuum_eV": {"r²SCAN+rVV10": {"highest_filled": -5.08, "lowest_empty": -2.46}, "HSE06-D3(BJ)": {"highest_filled": -5.67, "lowest_empty": -2.15}}, "dipole_e_Å": 0.65}, {"state": "the path's start", "is": "a minimum", "energy_eV": 0.26, "lengths_Å": {"H98–N134": 2.22, "Ta102–O97": 4.25, "O97–H98": 0.97, "Ta102–N134": 2.01}}, {"state": "saddle 1", "is": "a saddle", "energy_eV": 0.52, "lengths_Å": {"H98–N134": 1.31, "Ta102–O97": 3.74, "O97–H98": 1.23, "Ta102–N134": 2.11}, "angles_deg": {"O97–H98–N134": 173, "Ta102–N134–H98": 106, "H98–O97–Ta102": 32, "N134–Ta102–O97": 40}, "imaginary_wavenumber_per_cm": 955, "bonded_neighbours_Å": {"O97": "H98 1.23, Ta76 1.87", "H98": "O97 1.23, N134 1.31", "Ta102": "N107 1.77, N119 1.93, N134 2.11, O82 1.95, C120 2.77", "N134": "H98 1.31, C135 1.49, C133 1.49, Ta102 2.11"}, "bader_charges_e": {"O97": -1.18, "H98": 0.56, "Ta102": 2.53, "N134": -1.21}, "gap_eV": {"r²SCAN+rVV10": 3.34, "HSE06-D3(BJ)": 4.25}, "dipole_e_Å": 0.75}, {"state": "intermediate 1", "is": "a minimum", "energy_eV": 0.36, "lengths_Å": {"H98–N134": 1.05, "Ta102–O97": 3.85, "O97–H98": 1.8, "Ta102–N134": 2.17}}, {"state": "intermediate 2", "is": "a minimum", "energy_eV": 0.35, "lengths_Å": {"H98–N134": 1.05, "Ta102–O97": 3.59, "O97–H98": 1.72, "Ta102–N134": 2.17}, "other_bonds_since_the_reactants": "Ta62–O84 formed"}, {"state": "saddle 2", "is": "a saddle", "energy_eV": 0.42, "lengths_Å": {"H98–N134": 1.03, "Ta102–O97": 3.07, "O97–H98": 2.02, "Ta102–N134": 2.19}, "angles_deg": {"O97–H98–N134": 121, "Ta102–N134–H98": 101, "H98–O97–Ta102": 57, "N134–Ta102–O97": 59}, "imaginary_wavenumber_per_cm": 24, "bonded_neighbours_Å": {"O97": "Ta76 1.78", "H98": "N134 1.03", "Ta102": "N107 1.76, N119 1.94, N134 2.19, O82 1.93", "N134": "H98 1.03, C133 1.49, C135 1.50, Ta102 2.19"}, "bader_charges_e": {"O97": -1.1, "H98": 0.46, "Ta102": 2.55, "N134": -1.16}, "gap_eV": {"r²SCAN+rVV10": 3.11, "HSE06-D3(BJ)": 4.04}, "dipole_e_Å": 0.88, "other_bonds_since_the_reactants": "Ta62–O84 formed"}, {"state": "the path's end", "is": "a minimum", "energy_eV": -0.3, "lengths_Å": {"H98–N134": 1.01, "Ta102–O97": 2.01, "O97–H98": 3.12, "Ta102–N134": 2.43}, "bonded_neighbours_Å": {"O97": "Ta76 1.93, Ta102 2.01", "H98": "N134 1.01", "Ta102": "N107 1.78, N119 1.98, N134 2.43, O97 2.01, O82 2.06", "N134": "H98 1.01, C133 1.48, C135 1.49, Ta102 2.43"}, "bader_charges_e": {"O97": -1.21, "H98": 0.37, "Ta102": 2.64, "N134": -1.08}, "gap_eV": {"r²SCAN+rVV10": 2.24, "HSE06-D3(BJ)": 3.09}, "dipole_e_Å": 0.36, "other_bonds_since_the_reactants": "Ta62–O84 formed"}, {"state": "the surface after the step", "is": "a minimum", "lengths_Å": {"Ta102–O97": 1.93}, "stiff_vibrations_per_cm": [1371, 1469, 2914, 2952], "bonded_neighbours_Å": {"O97": "Ta102 1.93, Ta76 1.93", "Ta102": "N107 1.76, N119 1.94, O97 1.93, O82 2.03, C120 2.79"}, "bader_charges_e": {"O97": -1.2, "Ta102": 2.6}, "gap_eV": {"r²SCAN+rVV10": 2.57, "HSE06-D3(BJ)": 3.47}, "band_edges_from_the_vacuum_eV": {"r²SCAN+rVV10": {"highest_filled": -5.75, "lowest_empty": -3.19}, "HSE06-D3(BJ)": {"highest_filled": -6.35, "lowest_empty": -2.89}}, "dipole_e_Å": 0.19, "other_bonds_since_the_reactants": "Ta62–O84 formed"}, {"state": "the leaving gas", "is": "a molecule of C₄H₁₁N", "lengths_Å": {"H98–N134": 1.02}, "bonded_neighbours_Å": {"H98": "N134 1.02", "N134": "H98 1.02, C133 1.45, C135 1.45"}, "bader_charges_e": {"H98": 0.33, "N134": -1.04}, "homo_lumo_gap_eV": {"r²SCAN+rVV10": 5.14, "HSE06-D3(BJ)": 5.57}}]}, "structures": {"about": "Positions in Å of the reacting groups and the atoms that hold them, with the vacuum along +z. The slab is periodic in its plane, so two bonded atoms may be printed a cell apart. The minima and saddles are r²SCAN+rVV10's.", "the path's start": "Ta76 1.75 5.84 14.04; O82 -2.28 4.19 17.53; O97 2.11 5.39 15.92; H98 1.41 5.43 16.60; Ta102 -0.75 4.13 18.80; N107 -1.36 4.08 20.47; N119 0.37 2.56 18.63; C120 0.70 2.35 17.21; C132 0.18 8.09 18.04; C133 -0.20 6.91 18.93; N134 0.53 5.67 18.62; C135 1.93 5.67 19.06; C136 2.11 5.49 20.57; H137 -0.42 8.97 18.31; H138 0.00 7.86 16.99; H139 1.23 8.35 18.15; H140 -1.28 6.71 18.80; H141 -0.08 7.18 19.98; H142 2.44 4.86 18.54; H143 2.41 6.60 18.75; H144 3.17 5.51 20.81; H145 1.63 6.29 21.13; H146 1.69 4.54 20.90", "saddle 1": "Ta76 1.73 5.80 14.15; O82 -2.12 4.14 17.47; O97 2.03 5.43 15.96; H98 1.35 5.67 16.96; Ta102 -0.46 4.23 18.49; N107 -0.88 4.25 20.20; N119 0.75 2.73 18.31; C120 0.81 2.36 16.88; C132 0.39 8.37 17.64; C133 -0.20 7.03 18.06; N134 0.77 5.90 18.11; C135 1.94 6.15 18.99; C136 1.63 6.45 20.44; H137 -0.42 9.10 17.56; H138 0.88 8.30 16.67; H139 1.12 8.74 18.37; H140 -0.98 6.76 17.34; H141 -0.68 7.14 19.04; H142 2.57 5.25 18.91; H143 2.51 6.97 18.57; H144 2.57 6.62 20.97; H145 1.02 7.35 20.55; H146 1.11 5.62 20.92", "saddle 2": "Ta76 1.73 5.74 14.27; O82 -1.82 4.22 17.37; O97 1.91 5.07 15.91; H98 0.85 6.53 16.83; Ta102 -0.10 4.54 18.17; N107 -0.46 4.67 19.89; N119 1.11 3.03 18.13; C120 1.09 2.40 16.80; C132 0.11 8.97 17.66; C133 -0.29 7.59 18.15; N134 0.72 6.54 17.85; C135 2.08 6.80 18.40; C136 2.14 6.89 19.91; H137 -0.70 9.67 17.84; H138 0.33 8.96 16.59; H139 0.99 9.34 18.19; H140 -1.22 7.28 17.65; H141 -0.48 7.58 19.23; H142 2.70 5.98 18.03; H143 2.46 7.72 17.95; H144 3.17 7.07 20.21; H145 1.54 7.72 20.30; H146 1.79 5.98 20.38", "the path's end": "Ta76 1.67 5.82 14.23; O82 -1.52 4.25 17.32; O97 1.60 5.24 16.07; H98 -1.01 6.85 16.67; Ta102 0.47 4.69 17.63; N107 0.95 5.07 19.31; N119 1.16 2.83 17.66; C120 0.98 2.00 16.48; C132 -2.39 8.35 18.37; C133 -1.48 7.15 18.60; N134 -0.49 6.93 17.53; C135 0.43 8.08 17.32; C136 1.15 8.56 18.57; H137 -3.15 8.41 19.15; H138 -2.89 8.26 17.40; H139 -1.83 9.29 18.39; H140 -2.08 6.24 18.68; H141 -0.94 7.25 19.54; H142 1.17 7.77 16.59; H143 -0.12 8.91 16.86; H144 1.87 9.33 18.28; H145 0.48 8.98 19.32; H146 1.71 7.74 19.02"}, "notes_on_the_results": {"doubts": ["The prepared surface is metastable. In r²SCAN+rVV10 the step before also gave a product 0.93 eV lower, in which a further proton or ligand had moved.", "By intermediate 2, Ta62–O84 formed too. The equation doesn't show that, and the energies include it.", "The step draws O82 and O97, which are to hold Ta102, from 5.3 to 3.6 Å apart. Its energies include any strain of that, and may be far lower at a closer pair."]}, "run_times": ["search for the lowest product with the learned potential PET-MAD and D3(BJ), 2 runs (146 to 162 atoms): 904 to 1,137 s each on 16 vCPUs (AMD EPYC).", "first guesses at the step's saddles with the learned potential PET-MAD and D3(BJ), 2 runs (146 to 162 atoms): 965 to 1,014 s each on 16 vCPUs (AMD EPYC).", "relaxations with a learned potential, and not DFT, 2 runs (130 to 146 atoms): 37 to 91 s each on one shared H100.", "checks of the proposed structures with the learned potential PET-MAD and D3(BJ), 3 runs (146 to 162 atoms): 111 to 963 s each on 8 vCPUs (AMD EPYC, Intel Xeon).", "r²SCAN+rVV10 relaxation in our DFT code, with the learned potential PET-MAD choosing the steps, 10 runs (102 to 146 atoms): 52 to 708 s each on 16 vCPUs (AMD EPYC, Intel Xeon).", "r²SCAN+rVV10 single point in our DFT code, with a search for lower electronic states, 16 runs (102 to 146 atoms): 96 to 383 s each on 16 vCPUs (AMD EPYC, AMD EPYC 9755, Intel Xeon, Intel Xeon 6975P-C, Intel Xeon Platinum 8488C).", "r²SCAN+rVV10 relaxation of a molecule in our DFT code, with the learned potential PET-MAD choosing the steps (60 atoms): 102 s on 16 vCPUs (AMD EPYC).", "r²SCAN+rVV10 single point of a molecule in our DFT code, with a search for lower electronic states (60 atoms): 69 s on 16 vCPUs (AMD EPYC).", "search for the step's paths with the learned potential PET-MAD and D3(BJ) (146 atoms): 10,738 s on 16 vCPUs (Intel Xeon).", "searches for saddles and their ends with a learned potential, and not DFT, 3 runs (146 atoms): 21 to 282 s each on one shared H100.", "turning groups about their bonds, with no energies: 5 s on 4 vCPUs (Intel Xeon).", "r²SCAN+rVV10 search for saddles and their ends in our DFT code, with the learned potential PET-MAD choosing the steps (146 atoms): 4,089 s on 16 vCPUs (Intel Xeon).", "r²SCAN+rVV10 relaxation of a molecule in our DFT code, with the learned potential PET-MAD choosing the steps, 2 runs (16 atoms): 36 to 45 s each on 8 vCPUs (AMD EPYC, Intel Xeon).", "r²SCAN+rVV10 single point of a molecule in our DFT code, with a search for lower electronic states, 2 runs (16 atoms): 38 to 56 s each on 8 vCPUs (AMD EPYC, Intel Xeon).", "rev-vdW-DF2 single point of a molecule in our DFT code, with a search for lower electronic states (16 atoms): 27 s on 8 vCPUs (Intel Xeon).", "RPBE single point of a molecule in our DFT code, with a search for lower electronic states (16 atoms): 17 s on 8 vCPUs (Intel Xeon).", "HSE06-D3(BJ) single point of a molecule in our DFT code, with a search for lower electronic states (16 atoms): 64 s on 8 vCPUs (Intel Xeon).", "ωB97M-V single point of a molecule in our DFT code, with a search for lower electronic states (16 atoms): 142 s on 8 vCPUs (Intel Xeon).", "rev-vdW-DF2 single point in our DFT code, with a search for lower electronic states (146 atoms): 104 s on 16 vCPUs (AMD EPYC 9755).", "RPBE single point in our DFT code, with a search for lower electronic states (146 atoms): 115 s on 16 vCPUs (Intel Xeon Platinum 8488C).", "HSE06-D3(BJ) single point in our DFT code, with a search for lower electronic states (146 atoms): 22 s on one H100.", "ωB97M-V single point in our DFT code, with a search for lower electronic states (146 atoms): 48 s on one H100.", "rev-vdW-DF2 single points on 4 structures in our DFT code, with a search for lower electronic states (146 atoms): 375 s on 16 vCPUs (Intel Xeon 6975P-C).", "RPBE single points on 4 structures in our DFT code, with a search for lower electronic states (146 atoms): 421 s on 16 vCPUs (Intel Xeon Platinum 8488C).", "HSE06-D3(BJ) single points on 4 structures in our DFT code, with a search for lower electronic states (146 atoms): 90 s on one H100.", "ωB97M-V single points on 4 structures in our DFT code, with a search for lower electronic states (146 atoms): 241 s on one H100.", "r²SCAN+rVV10 force constants by finite differences in our DFT code, 5 runs (130 to 146 atoms): 1,769 to 3,074 s each on 16 vCPUs (Intel Xeon, Intel Xeon 6975P-C, Intel Xeon Platinum 8259CL).", "r²SCAN+rVV10 force constants by finite differences in our DFT code (16 atoms): 313 s on 8 vCPUs (Intel Xeon)."]}